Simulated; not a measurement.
{"formula": "BaAl2(P2O7)2", "space_group": "P-1", "property": "point defect", "of": {"defect": "interstitial Ba"}, "method": {"name": "r²SCAN supercell at one k-point, searched from several starting structures in PBEsol, corrected for its size, and set against HSE06's band edges", "program": "VASP 6.6.1, with our DFT code for the band edges and the permittivity, and pydefect 0.10.1 for the correction"}, "notes": ["Charges from +2 to 0 were calculated, in a supercell of 84 atoms whose images lie 9.6 Å apart. There, at one mean-value k-point, away from Γ, VASP relaxed six defect structures with PBEsol, and then, with r²SCAN, the best at each charge that the defect held. A relaxation stops, often at its first step in the second functional, once it is predicted to gain under 4 meV more in the first or 8 meV in the second, and that gain is counted. One that runs out of steps may have up to 50 meV left. The size correction (after Kumagai and Oba) uses a static permittivity of 5.5 to 7.7 by axis.", "Only its likeliest places were calculated, so a lower one may have been missed. Only the nearest neighbours are listed, so longer bonds may be left out.", "The remaining notes are on the crystal's structure and ground state.", "The gap in r²SCAN is typically 20 to 30% too narrow, by our tests."], "caution": "Some of these results are doubtful; see the notes after them.", "structure": {"cell": {"a": 6.041, "b": 6.088, "c": 7.778, "alpha": 96.59, "beta": 102.3, "gamma": 104.67}, "sites": [["Ba", "1a", 0, 0, 0], ["Al", "2i", 0.3775, 0.6907, 0.2293], ["P", "2i", 0.1808, 0.4648, 0.8073], ["P", "2i", 0.4881, 0.2444, 0.3372], ["O", "2i", 0.0747, 0.6762, 0.2627], ["O", "2i", 0.2259, 0.6382, 0.9772], ["O", "2i", 0.2464, 0.6144, 0.6593], ["O", "2i", 0.3238, 0.3692, 0.2371], ["O", "2i", 0.3328, 0.3001, 0.8288], ["O", "2i", 0.4293, 0.0077, 0.2225], ["O", "2i", 0.4789, 0.2409, 0.5271]], "relaxed_in": "r²SCAN", "starting_structure": "a guess, made by putting other elements into another crystal's structure, and relaxing or resizing it with learned potentials"}, "values": {"stable_charges": null, "transition_levels": null, "formation_energy_with_fermi_level_at_valence_band_top_eV": null, "formation_energy_with_fermi_level_in_mid_gap_eV": null}, "ground_state": {"method": "r²SCAN", "program": "our DFT code", "energy_above_hull_meV_per_atom": 0, "magnetic_order": "none"}, "notes_on_the_results": {"notes": ["The band edges are HSE06's, by our DFT code, 7.5 eV apart. Aligned by the mean electrostatic potential, HSE06's valence-band top lies 0.88 eV below r²SCAN's, and its conduction-band bottom 0.27 eV above r²SCAN's, whose gap is 6.32 eV with the supercell's settings. Unless it is said below, a deep level stays put while those edges move, so its depth changes by that edge's shift.", "The defect's levels aren't settled, since at a charge of 0 the whole cell rearranged. Started from the same rearrangement, the perfect supercell gains nothing that matters in PBEsol, so the rearrangement is the defect's own, and reaches too far for this cell.", "The study goes on without counting those runs of the defect, so none of the numbers below is settled. That leaves no calculated state at a charge of 0, though one there may be stable. It may lie far lower, so any formation energy below may be far too high, and any charge beyond those that were calculated is a guess. As the Fermi level rises through the gap, the defect's charge goes from +2 to +1, then 0. (+2/+1) lies 5.26 eV above the valence-band top and 2.22 eV below the conduction-band bottom. (+1/0) isn't settled: at a charge of 0, a state that holds its electron may be missing. It isn't known whether the defect can turn negative.", "At a charge of +2, it has 7 O at 2.72 to 2.98 Å and 1 P at 3.28 Å. At a charge of +1, with one unpaired electron and 55% of the atoms' spin on one Ba, it has 8 O at 2.79 to 3.24 Å and 2 P at 3.33 Å.", "Formation energy, not settled: 1.56 eV with the Fermi level in mid-gap (−5.92 eV at the valence-band top and 6.61 eV or less at the conduction-band bottom), under the conditions of growth that favour the defect most, with a chemical potential, counted from the element at 0 K, of −4.63 eV for Ba, in equilibrium with elemental P, solid AlPO₄ from the Materials Project and solid Ba₂P₂O₇ from the Materials Project. Under the conditions that favour it least, it costs 3.38 eV more. Where the energy is below zero, the defect would form until it had moved the Fermi level.", "At a charge of +1 the defect can capture a hole from the valence-band top, which frees 5.26 eV. Its luminescence isn't settled, since its levels aren't, so these numbers are only for information. The atoms then move, by 5.9 amu^½ Å in mass-weighted distance, and give 0.73 eV to phonons, so the emission peaks at 4.53 eV. Of that relaxation, 0.41 eV is the correction for the cell's size, mostly for the ions' polarisation beyond it. The motion and its forces are only those within the cell. By the forces that set off that motion, the phonons' mean energy is 65 meV, and so the Huang–Rhys factor is 11. That makes the band 0.52 eV wide at half its height in the cold, and 0.56 eV at 300 K. The two states' parabolas cross 7.0 eV up, which is the classical barrier to capture without light. Any error in HSE06's gap passes into these energies.", "At a charge of 0 at least one starting structure didn't settle, or rearranged the whole cell, and is left out.", "These further numbers aren't settled. A state at a charge of 0 isn't counted, since the whole cell rearranged. If it is counted, then by r²SCAN's own states, at +2, +1 and 0, the metastable (+1/0) lies 2.93 eV below the conduction-band bottom, and (+2/0) lies 2.57 eV below the conduction-band bottom."], "on_the_method": {"known_error": "This sort of defect wasn't checked systematically, but donors' levels deeper than 0.1 eV were 0.4 eV from measured ones on average, and anion vacancies' 0.6 eV; formation energies were 0.5 eV off for Schottky and Frenkel pairs, nearly all in halides, and a like calculation of neutral oxygen vacancies was 0.8 eV off."}}, "run_times": {"this_property": ["Our DFT code, r²SCAN single point (21 atoms, 45 k-points): 14 s on 4 vCPUs (AMD EPYC).", "Our DFT code, HSE06 single point with band energies (21 atoms, 18 k-points, bands at 2 k-points): 75 s on 16 vCPUs (AMD EPYC).", "Our DFT code, r²SCAN single point with band energies (21 atoms, 80 k-points, bands at 4 k-points): 8 s on 16 vCPUs (AMD EPYC).", "Our DFT code, r²SCAN DFPT Γ-point phonons, permittivity and Born charges with their ground state (21 atoms, 45 k-points, further k-points of its own for the field's response): 46 s on 16 vCPUs (AMD EPYC).", "pydefect, finite-size charge corrections, 8 runs: 2 to 3 s each on 4 vCPUs (AMD EPYC), summing to 20 s.", "Its runs, timed or not, include those on the perfect crystal, and any on an element, but not those behind its hull of competing phases."]}}